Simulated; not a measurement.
{"property": "the equilibrium shape of a monolayer island, and the repulsion between steps, from series of vicinal faces", "crystal": "fcc Rh", "terrace": "(110)", "series": ["Steps on Rh(110), by the step's direction"], "method": "Plane-wave PAW DFT in VASP 6.6.1, in r²SCAN+rVV10, PBEsol, RPBE and LDA, with the dataset Rh (made for PBE), a cutoff of 400 eV and 0.3 eV of first-order Methfessel–Paxton smearing, from which the energies are extrapolated to none. In rVV10, b is 11.95. PBEsol relaxed the atoms, keeping their symmetry, until no force passed 0.009 eV/Å, with rough real-space projectors and 13 to 48 k-points in the whole zone. Each method's energy is a single point on that structure, stretched to the method's own bulk lattice, on 72 to 260 k-points in PBEsol and as dense a mesh in the others. Each slab's energy includes a small correction for the truncation of its Ewald sum. The runs have no spin. There is no spin–orbit, zero-point or thermal term. No reconstruction was tried, though some real faces and edges have one. The slabs are about 18 Å thick.", "definitions": "A step's energy is that of a vicinal face, which is a regular staircase of steps one layer high, less that of its terraces, from flat slabs, for each length of step. Where an edge can end in several ways the lowest counts. Elastic and dipolar forces between steps add a strength over the squared width to the lone step's energy. The fit takes that form. Its ± adds in quadrature its standard error, from few points, and its change when the terraces' energy comes from the two flat slabs of the nearest thicknesses in place of a line through all. It leaves out other errors that the points share. These terraces are narrow, and electronic interactions, which can have either sign, may outweigh that term, so a strength isn't resolved if it's within about three errors of zero, or if the energies change little more with the width than in the numerical checks. The ratios and the shape use each step's widest terraces, and not the fit. The shape is Wulff's construction for a large island one layer high at 0 K, from these directions alone. At real temperatures kinks round its corners.", "known_errors": "This method missed our check against eight ratios of step energies from measured island shapes, which are at finite temperature. r²SCAN+rVV10's median error was 14% (PBEsol 12%, LDA 10%, RPBE 21%), against our mark of 5%, and 15% for guessing that all steps are alike. It was within 7% on Cu(111), Cu(100), Al(111) and Pb(111), and 22% high on Pt(111). Those figures are for Al's first slabs, which were 18 Å thick. At 24 Å, with a denser k-mesh and wider smearing, r²SCAN+rVV10's ratio for Al(111) goes from 3% low to 7% low, which puts the wrong step lowest. In PBEsol tests, steps' energies on Cu(111), Cu(100), Ru(0001), Mo(110) and Ir(111) stayed within ±1.5% in slabs 16 to 24 Å thick. Al's were up to 17% higher at 18 Å than at 24 Å with a denser k-mesh and wider smearing. From 24 to 36 Å, four of Al's then stayed within ±3%. One on Ir(110) varied by ±9% from 18 to 30 Å, one on Pb(100) by ±10% from 18 to 24 Å, and one on Pb(111) by ±13% from 18 to 36 Å. On wide terraces of Cu and Ag, a k-mesh 1.7 times as dense each way moved them by 1 to 3%. So a ratio within about 5% of one isn't resolved.", "steps": {"the step along [1-10]": {"vicinal_faces": ["(3 3 -1)", "(5 5 -1)", "(7 7 -1)"], "terraces'_widths_in_PBEsol_ang": [5.7, 9.4, 13.2], "energies_meV_per_ang": {"PBEsol": [2.2, -0.7, 0.6], "RPBE": [-0.4, -2.5, -1.8], "LDA": [2.2, -0.6, 0.3]}, "each_one's_largest_change_in_PBEsol_on_a_thinner_slab_or_a_coarser_k_mesh_meV_per_ang": [3.3, 8.2, 8.6], "fitted_lone_step's_energy_meV_per_ang": {"r²SCAN+rVV10": "3.8 ± 1.7", "PBEsol": "-0.7 ± 1.3", "RPBE": "-2.7 ± 0.8", "LDA": "-0.9 ± 1.1"}, "fitted_strength_of_repulsion_meV_ang": {"r²SCAN+rVV10": "96 ± 82", "PBEsol": "87 ± 66", "RPBE": "70 ± 40", "LDA": "92 ± 55"}, "sides_that_symmetry_makes_alike": 2, "share_of_the_island's_outline_percent": {"r²SCAN+rVV10": 92, "PBEsol": 99, "LDA": 100}}, "the step along [001]": {"vicinal_faces": ["(210)", "(320)", "(430)", "(650)"], "terraces'_widths_in_PBEsol_ang": [4.0, 6.7, 9.3, 14.7], "energies_meV_per_ang": {"r²SCAN+rVV10": [83.1, 76.9, 77.2, 77.9], "PBEsol": [81.8, 76.8, 76.5, 76.4], "RPBE": [65.6, 61.1, 61.4, 61.6], "LDA": [85.9, 80.8, 80.4, 80.2]}, "each_one's_largest_change_in_PBEsol_on_a_thinner_slab_or_a_coarser_k_mesh_meV_per_ang": [1.3, 6.1, 8.9, 9.6], "fitted_lone_step's_energy_meV_per_ang": {"r²SCAN+rVV10": "76.2 ± 1.3", "PBEsol": "75.4 ± 0.6", "RPBE": "60.5 ± 0.9", "LDA": "79.2 ± 0.5"}, "fitted_strength_of_repulsion_meV_ang": {"r²SCAN+rVV10": "104 ± 33", "PBEsol": "100 ± 16", "RPBE": "80 ± 23", "LDA": "103 ± 14"}, "sides_that_symmetry_makes_alike": 2, "share_of_the_island's_outline_percent": {"r²SCAN+rVV10": 0, "PBEsol": 0, "LDA": 0}}, "the step along [1-12]": {"vicinal_faces": ["(5 3 -1)", "(7 5 -1)", "(11 9 -1)", "(13 11 -1)"], "terraces'_widths_in_PBEsol_ang": [4.4, 6.5, 10.9, 13.1], "energies_meV_per_ang": {"r²SCAN+rVV10": [71.5, 63.5], "PBEsol": [70.0, 63.4, 63.0, 62.2], "RPBE": [55.5, 49.8, 49.4, 49.1], "LDA": [73.3, 66.1, 65.7, 65.1]}, "each_one's_largest_change_in_PBEsol_on_a_thinner_slab_or_a_coarser_k_mesh_meV_per_ang": [1.5, 4.1, 6.3, 10.1], "fitted_lone_step's_energy_meV_per_ang": {"r²SCAN+rVV10": "62.1 ± 1.6", "PBEsol": "61.0 ± 1.0", "RPBE": "47.9 ± 1.2", "LDA": "63.7 ± 1.0"}, "fitted_strength_of_repulsion_meV_ang": {"r²SCAN+rVV10": "168 ± 43", "PBEsol": "162 ± 31", "RPBE": "142 ± 32", "LDA": "170 ± 34"}, "sides_that_symmetry_makes_alike": 4, "share_of_the_island's_outline_percent": {"r²SCAN+rVV10": 8, "PBEsol": 1, "LDA": 0}}}, "lowest_step": {"r²SCAN+rVV10": "the step along [1-10]", "PBEsol": "the step along [1-10]", "RPBE": "the step along [1-10]", "LDA": "the step along [1-10]"}, "ratios_of_energies_to_that_of_the step along [1-10]": {"the step along [001]": {"r²SCAN+rVV10": 14.89, "PBEsol": 137.77, "LDA": 304.81}, "the step along [1-12]": {"r²SCAN+rVV10": 12.15, "PBEsol": 112.23, "LDA": 247.55}}, "bulk_lattices_ang": {"r²SCAN+rVV10": {"a": 3.795}, "PBEsol": {"a": 3.774}, "RPBE": {"a": 3.848}, "LDA": {"a": 3.754}}, "doubts": ["Some of these results are doubtful; see the notes after them."], "notes_on_the_results": {"doubts": ["Of the (3 3 -1) face: A numerical check moves PBEsol's 6 meV by 9 meV, so the values may be off by about as much. In r²SCAN+rVV10, spin lowers the thinner slab by 8 meV for each period of step, so that method's values, which are without spin, aren't of its lowest state. The other methods weren't tried with spin.", "Of the (5 5 -1) face: A numerical check moves PBEsol's -2 meV by 22 meV, so the values may be off by about as much. In r²SCAN+rVV10, spin lowers the thinner slab by 14 meV for each period of step, so that method's values, which are without spin, aren't of its lowest state. The other methods weren't tried with spin. The thinner slab moves PBEsol's dipole of -0.057 debye by 0.034, so the dipoles are only rough.", "Of the (7 7 -1) face: A numerical check moves PBEsol's 1 meV by 23 meV, so the values may be off by about as much. In r²SCAN+rVV10, spin lowers the thinner slab by 23 meV for each period of step, so that method's values, which are without spin, aren't of its lowest state. The other methods weren't tried with spin. The thinner slab moves PBEsol's dipole of -0.064 debye by 0.045, so the dipoles are only rough.", "Of the (210) face: In r²SCAN+rVV10, spin lowers the thinner slab by 5 meV for each period of step, so that method's values, which are without spin, aren't of its lowest state. The other methods weren't tried with spin. The thinner slab moves PBEsol's dipole of -0.006 debye by 0.008, so the dipoles are only rough.", "Of the (320) face: In r²SCAN+rVV10, spin lowers the thinner slab by 19 meV for each period of step, so that method's values, which are without spin, aren't of its lowest state. The other methods weren't tried with spin. The thinner slab moves PBEsol's dipole of 0.019 debye by 0.030, so the dipoles are only rough.", "Of the (430) face: A numerical check moves PBEsol's 289 meV by 34 meV, so the values may be off by about as much. In r²SCAN+rVV10, spin lowers the thinner slab by 49 meV for each period of step, so that method's values, which are without spin, aren't of its lowest state. The other methods weren't tried with spin. The thinner slab moves PBEsol's dipole of 0.022 debye by 0.044, so the dipoles are only rough.", "Of the (650) face: A numerical check moves PBEsol's 288 meV by 36 meV, so the values may be off by about as much. In r²SCAN+rVV10, spin lowers the thinner slab by 62 meV for each period of step, so that method's values, which are without spin, aren't of its lowest state. The other methods weren't tried with spin. The thinner slab moves PBEsol's dipole of 0.018 debye by 0.081, so the dipoles are only rough.", "Of the (5 3 -1) face: In r²SCAN+rVV10, spin lowers the thinner slab by 11 meV for each period of step, so that method's values, which are without spin, aren't of its lowest state. The other methods weren't tried with spin. The thinner slab moves PBEsol's dipole of -0.021 debye by 0.011, so the dipoles are only rough.", "Of the (7 5 -1) face: In r²SCAN+rVV10, spin lowers the thinner slab by 12 meV for each period of step, so that method's values, which are without spin, aren't of its lowest state. The other methods weren't tried with spin. The thinner slab moves PBEsol's dipole of -0.019 debye by 0.024, so the dipoles are only rough.", "Of the (11 9 -1) face: In r²SCAN+rVV10, spin lowers the thinner slab by 40 meV for each period of step, so that method's values, which are without spin, aren't of its lowest state. The other methods weren't tried with spin. The thinner slab moves PBEsol's dipole of -0.009 debye by 0.064, so the dipoles are only rough.", "Of the (13 11 -1) face: A numerical check moves PBEsol's 288 meV by 47 meV, so the values may be off by about as much. In r²SCAN+rVV10, spin lowers the thinner slab by 57 meV for each period of step, so that method's values, which are without spin, aren't of its lowest state. The other methods weren't tried with spin. The thinner slab moves PBEsol's dipole of -0.002 debye by 0.076, so the dipoles are only rough.", "The steps around some island would cost no energy in RPBE, so no shape is given there.", "The lowest step's energy is under 20 meV/Å, so a numerical error of a few meV/Å would change the ratios and the shape greatly."]}, "run_times": ["r²SCAN+rVV10 fit of a bulk lattice, in VASP (1 atoms): 94 s on 16 vCPUs (AMD EPYC).", "PBEsol fit of a bulk lattice, in VASP (1 atoms): 28 s on 16 vCPUs (Intel Xeon).", "RPBE fit of a bulk lattice, in VASP (1 atoms): 28 s on 16 vCPUs (AMD EPYC).", "LDA fit of a bulk lattice, in VASP (1 atoms): 46 s on 16 vCPUs (AMD EPYC).", "PBEsol relaxation of a slab, in VASP, 23 runs (6 to 29 atoms): 117 to 2,265 s each on 16 vCPUs (AMD EPYC, Intel Xeon).", "r²SCAN+rVV10 single point of a slab, in VASP, 29 runs (6 to 29 atoms): 110 to 4,604 s each on 16 vCPUs (AMD EPYC, Intel Xeon).", "PBEsol single point of a slab, in VASP, 26 runs (6 to 29 atoms): 206 to 2,287 s each on 16 vCPUs (AMD EPYC, Intel Xeon).", "RPBE single point of a slab, in VASP, 17 runs (6 to 27 atoms): 170 to 1,682 s each on 16 vCPUs (AMD EPYC).", "LDA single point of a slab, in VASP, 17 runs (6 to 27 atoms): 179 to 2,414 s each on 16 vCPUs (AMD EPYC, Intel Xeon).", "PBEsol relaxation of a slab, in VASP, 13 runs (34 to 81 atoms): 259 to 3,353 s each on 32 vCPUs (AMD EPYC, Intel Xeon).", "r²SCAN+rVV10 single point of a slab, in VASP, 18 runs (34 to 81 atoms): 228 to 10,286 s each on 32 vCPUs (AMD EPYC, Intel Xeon).", "PBEsol single point of a slab, in VASP, 21 runs (34 to 81 atoms): 490 to 10,247 s each on 32 vCPUs (AMD EPYC, Intel Xeon).", "RPBE single point of a slab, in VASP, 8 runs (34 to 81 atoms): 825 to 5,316 s each on 32 vCPUs (AMD EPYC).", "LDA single point of a slab, in VASP, 8 runs (34 to 81 atoms): 648 to 5,321 s each on 32 vCPUs (AMD EPYC, Intel Xeon)."]}